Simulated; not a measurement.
{"series": "Guests making the same hops into vacancies of amorphous TiN, in which only the guest changes", "guest": "Li", "host": "amorphous TiN", "what": "One Li atom on a site of Ti, hopping into a vacancy of that site's element beside it. A real glass needn't diffuse by vacancies, which can close up, above all when it's warm.", "method": "Plane-wave PAW DFT in our DFT code, in neutral cells at the host's own lattice, with a Gaussian smearing of 0.1 eV and no vibrational terms. r²SCAN relaxed the atoms to about 0.025 eV/Å, and ran climbing-image elastic bands to 0.06, at the one k-point (¼, ¼, ¼) and without the program's default test that a top has only one unstable direction. Its energies are single points with a search for lower electronic states, on a shifted 2×2×2 mesh, with a smooth cutoff centred on 510 eV, and are extrapolated to no smearing. PBEsol and RPBE have the same structures, scaled to the host's volume in that functional, with no relaxation or search of their own, so a very low barrier can come out negative. They start from r²SCAN's state, or for a foreign guest from V to Ni afresh, with a moment on it.", "search": "The learned potential PET-MAD-S 1.6 tried 16 random vacancies, each with up to three of its nearest like atoms. 15 stayed open at both ends of a hop with a barrier, and each took its easiest such hop. r²SCAN ran 8 of them for the host's own atom, and these are among those that it confirmed. So they aren't a fair sample of all its sites, and probably favour that atom over a guest. A guest starts from that atom's band. The potential also relaxed three bowed paths for it, and r²SCAN ran the lowest that went another way, if that was about as low. Other neighbours' hops, and the vacancy's way back round the guest, weren't tried.", "definitions": "The substitution energy is that of exchanging a host atom for the guest, with both elements as reservoirs. It and the binding count from any lower state to which the host relaxed once its atom was put back (host_settled_by_eV). A vacancy's formation energy is against its own element too. The binding is positive where the guest makes the vacancy cheaper to form. The barrier is the path's top over its start. The activation over the host's own atom is the guest's barrier, less that atom's on the same hop and less the binding. An element's reference is its crystal, relaxed in each functional: body-centred cubic Li; hexagonal close-packed Ti. A rate is (kT/h) exp(−barrier/kT), with that prefactor assumed, for a guest that is already at the start. It ignores the hop back, and so is no rate of diffusion. Neighbours lie within 0.45 Å of the sum of the two covalent radii. Charges and volumes are Bader's, and are null where the program warned of unstable basins at or beside the guest, and for Be, whose charges proved erratic. Moments are Hirshfeld's, and in a host that is otherwise no magnet a small one on the cell alone may be an artefact. atoms_near lists those within 3.6 Å of the guest, by their x, y and z from it in Å. band is at the one k-point, and gives each image's distance of the guest from its start in Å, and its energy in eV. Of the other bands, an unfinished one was usually stopped as too high, so its top is no saddle, and one to no well ends under 0.05 eV below its top. band's_warnings are the program's own codes. estimated_change_at_a_relaxed_volume_eV comes from the pressures and the bulk modulus, and isn't included in any value.", "lab_check": "This sort of host hasn't been checked. In metallic glasses, changes between guests in the main method's mean activation over the host's own atom missed those in measured activation energies of diffusion by 105% of their size.", "known_errors": "Sites differ, and one guest's barriers in one host scatter by a median 60% of their mean. A missed path leaves a barrier too high. Twice as many bowed paths from another seed moved 48 barriers by a mean of 0.000 eV (0.0% of their mean size). Going from the one k-point to the mesh moved 1309 barriers of voids and vacancies by a mean of 0.05 eV (5% of their mean size), and a 3×3×3 mesh then moved 16 voids' barriers by a mean of 0.02 eV (1% of their mean size). VASP's r²SCAN, on the same structures, differed from 23 barriers by a mean of 0.005 eV (0.5% of their mean size). The test of a top's order left 13 voids' barriers unchanged, 12 of them in metallic glasses. Three more, in trial cells of nitrides, gave no comparison, as the repeat found a lower start. No larger cell was tried.", "the_host": {"cells": "2 periodic cells with no surface, chosen from four or five for a low energy and no strong Bragg peak, though so small a cell can be partly ordered or demixed. Learned potentials quenched them from the melt (PET-MAD-S 1.6 at about 700 and 2000 K/ps), with springs to keep hot anions from pairing. The learned PET-MAD-S 1.6 annealed each briefly and kept whichever of 340 or more local disturbances, swaps of unlike atoms among them, lowered it, and r²SCAN relaxed it to about zero stress. Such a glass can still settle further, and a deposited film can be more porous, less pure or crystalline.", "atoms_in_a_cell": {"N": 60, "Ti": 60}, "in_r²SCAN_without_spin": {"density_g_cm3": 4.77, "one_cell's_rough_bulk_modulus_GPa": 200, "states_at_the_Fermi_level_per_eV_and_atom": 0.4, "mean_Bader_charges_e": {"N": -1.73, "Ti": 1.73}}}, "over_the_hops": {"on_Ti_sites": {"substitution_energy_eV": {"count": 4, "mean": {"r²SCAN": 1.21, "PBEsol": 1.51, "RPBE": 1.03}, "r²SCAN's_range": [1.04, 1.46], "r²SCAN's_standard_error": 0.09, "methods'_agreement_beyond_0.05_eV": {"on_each_member's_sign": {"agree": 4, "disagree": 0}, "on_each_pair's_order": {"agree": 5, "disagree": 0, "too_close_to_tell": 1}}}, "binding_to_the_vacancy_eV": {"count": 3, "mean": {"r²SCAN": -0.09, "PBEsol": -0.08, "RPBE": -0.05}, "r²SCAN's_range": [-0.18, 0.04], "r²SCAN's_standard_error": 0.06, "methods'_agreement_beyond_0.05_eV": {"on_each_member's_sign": {"agree": 2, "disagree": 0, "too_close_to_tell": 1}, "on_each_pair's_order": {"agree": 2, "disagree": 1}}}, "barrier_eV": {"count": 4, "mean": {"r²SCAN": 0.13, "PBEsol": 0.16, "RPBE": 0.09}, "r²SCAN's_range": [0.06, 0.26], "r²SCAN's_standard_error": 0.05, "methods'_agreement_beyond_0.05_eV": {"on_each_member's_sign": {"agree": 2, "disagree": 0, "too_close_to_tell": 2}, "on_each_pair's_order": {"agree": 4, "disagree": 0, "too_close_to_tell": 2}}}, "activation_over_the_host's_own_atom_eV": {"count": 3, "mean": {"r²SCAN": -0.88, "PBEsol": -0.91, "RPBE": -0.79}, "r²SCAN's_range": [-1.02, -0.7], "r²SCAN's_standard_error": 0.09, "methods'_agreement_beyond_0.05_eV": {"on_each_member's_sign": {"agree": 3, "disagree": 0}, "on_each_pair's_order": {"agree": 2, "disagree": 0, "too_close_to_tell": 1}}}}}, "hops": [{"hop": 1, "cell": 1, "between_sites_of": "Ti", "barrier_eV": {"r²SCAN": 0.06, "PBEsol": 0.07, "RPBE": 0.04}, "end_over_start_eV": {"r²SCAN": -0.03, "PBEsol": -0.03, "RPBE": -0.04}, "substitution_energy_eV": {"r²SCAN": 1.04, "PBEsol": 1.36, "RPBE": 0.88}, "binding_to_the_vacancy_eV": {"r²SCAN": -0.18, "PBEsol": -0.11, "RPBE": -0.09}, "activation_over_the_host's_own_atom_eV": {"r²SCAN": -0.7, "PBEsol": -0.77, "RPBE": -0.68}, "barrier_of_the_host's_own_atom_eV": {"r²SCAN": 0.94, "PBEsol": 0.95, "RPBE": 0.81}, "log10_of_the_hop's_rate_per_s": {"100 °C": {"r²SCAN": 12.1, "PBEsol": 12.0, "RPBE": 12.3, "spread": 0.3}, "400 °C": {"r²SCAN": 12.7, "PBEsol": 12.6, "RPBE": 12.8, "spread": 0.2}}, "in_r²SCAN": {"with_no_vacancy": {"distance_from_the_site_Å": 0.4, "neighbours": {"N": {"count": 4, "shortest_Å": 2.0, "mean_Å": 2.1}, "Ti": {"count": 7, "shortest_Å": 2.67, "mean_Å": 2.84}}, "charge_e": 0.88, "volume_Å³": 3.0, "moment_μB": 0.0}, "at_the_start": {"neighbours": {"N": {"count": 4, "shortest_Å": 1.96, "mean_Å": 2.14}, "Ti": {"count": 6, "shortest_Å": 2.57, "mean_Å": 2.96}}, "charge_e": 0.89, "volume_Å³": 3.2, "moment_μB": 0.0, "atoms_near": "N 1.01 -0.69 -1.54; N -0.30 2.06 -0.24; N 1.30 -0.83 1.62; N -2.25 -0.26 0.17; Ti -1.90 1.50 0.87; N -0.79 -2.61 0.41; Ti 2.63 -0.94 0.04; Ti 0.01 -2.53 -1.34; N -0.50 1.38 2.55; Ti 2.14 0.89 -2.09; N 2.99 1.08 -0.12; Ti 0.17 -0.42 3.17; Ti 0.96 -2.77 1.36; Ti 0.30 2.96 1.50; Ti -2.61 -2.26 -0.40; N 2.08 -2.86 -0.30"}, "at_the_top": {"neighbours": {"N": {"count": 3, "shortest_Å": 1.89, "mean_Å": 1.99}, "Ti": {"count": 5, "shortest_Å": 2.54, "mean_Å": 2.96}}, "charge_e": 0.88, "volume_Å³": 3.2, "moment_μB": 0.0, "atoms_near": "N 1.35 -0.88 -0.99; N -0.04 1.94 0.31; N -1.92 -0.45 0.74; Ti -1.57 1.30 1.51; Ti 0.35 -2.74 -0.74; N 1.64 -1.03 2.23; Ti 2.51 0.68 -1.55; N -0.47 -2.83 1.00; N -1.84 0.60 -2.40; Ti 2.91 -1.11 0.63; Ti -3.08 0.18 -0.88; N -0.18 1.20 3.13; Ti -2.28 -2.46 0.18; Ti -0.96 -1.13 -3.08; N 3.32 0.89 0.45; N -2.80 2.05 0.03; Ti 0.67 3.34 -0.72; N -1.36 -2.73 -1.71; Ti 0.62 2.78 2.06"}, "moving_most_across_the_top": "the guest", "at_the_end": {"neighbours": {"N": {"count": 4, "shortest_Å": 1.96, "mean_Å": 2.12}, "Ti": {"count": 7, "shortest_Å": 2.66, "mean_Å": 2.98}}, "charge_e": 0.88, "volume_Å³": 3.1, "moment_μB": 0.0}, "jump_Å": 1.43, "neighbours_left_behind": 4, "other_atoms_that_moved_over_1_Å": [], "band": [[0.0, 0.0], [0.3, 0.03], [0.5, 0.06], [0.7, 0.07], [0.9, 0.06], [1.2, 0.01], [1.4, -0.01]], "moved_with_spin": false, "rise_in_the_cell's_pressure_from_start_to_top_GPa": 0.17, "estimated_change_at_a_relaxed_volume_eV": {"barrier": 0.0}}}, {"hop": 2, "cell": 1, "between_sites_of": "Ti", "doubts": ["Some of these results are doubtful; see the notes after them."], "barrier_eV": {"r²SCAN": 0.07, "PBEsol": 0.11, "RPBE": 0.01}, "end_over_start_eV": {"r²SCAN": 0.01, "PBEsol": 0.06, "RPBE": -0.06}, "substitution_energy_eV": {"r²SCAN": 1.25, "PBEsol": 1.55, "RPBE": 1.01}, "binding_to_the_vacancy_eV": {"r²SCAN": 0.04, "PBEsol": 0.05, "RPBE": 0.07}, "activation_over_the_host's_own_atom_eV": {"r²SCAN": -1.02, "PBEsol": -1.09, "RPBE": -0.86}, "barrier_of_the_host's_own_atom_eV": {"r²SCAN": 1.05, "PBEsol": 1.15, "RPBE": 0.8}, "vacancy's_formation_energy_with_no_guest_eV": {"r²SCAN": 2.95, "PBEsol": 3.41, "RPBE": 2.58}, "log10_of_the_hop's_rate_per_s": {"100 °C": {"r²SCAN": 12.0, "PBEsol": 11.4, "RPBE": 12.8, "spread": 1.4}, "400 °C": {"r²SCAN": 12.7, "PBEsol": 12.3, "RPBE": 13.1, "spread": 0.8}}, "in_r²SCAN": {"with_no_vacancy": {"distance_from_the_site_Å": 0.2, "neighbours": {"N": {"count": 4, "shortest_Å": 2.06, "mean_Å": 2.19}, "Ti": {"count": 7, "shortest_Å": 2.76, "mean_Å": 2.98}}, "charge_e": 0.88, "volume_Å³": 3.2, "moment_μB": 0.0}, "at_the_start": {"neighbours": {"N": {"count": 3, "shortest_Å": 2.03, "mean_Å": 2.13}, "Ti": {"count": 5, "shortest_Å": 2.95, "mean_Å": 3.06}}, "charge_e": 0.89, "volume_Å³": 3.5, "moment_μB": 0.0}, "at_the_top": {"neighbours": {"N": {"count": 3, "shortest_Å": 1.96, "mean_Å": 2.13}, "Ti": {"count": 4, "shortest_Å": 2.8, "mean_Å": 3.03}}, "charge_e": 0.89, "volume_Å³": 3.5, "moment_μB": 0.0, "atoms_near": "N 1.89 0.45 -0.21; N -1.18 0.75 1.47; N -0.69 0.50 -2.24; N 0.31 -2.25 -1.14; Ti 0.90 -0.80 -2.53; Ti -2.49 -0.59 1.67; N -1.70 -2.29 1.12; Ti -2.52 0.18 -1.77; Ti -0.14 0.50 3.15; Ti 2.34 2.34 -0.47; N 1.15 -2.55 2.06; Ti 2.93 0.89 1.67"}, "moving_most_across_the_top": "the guest", "at_the_end": {"neighbours": {"N": {"count": 3, "shortest_Å": 1.98, "mean_Å": 2.04}, "Ti": {"count": 7, "shortest_Å": 2.96, "mean_Å": 3.16}}, "charge_e": 0.89, "volume_Å³": 3.5, "moment_μB": 0.0}, "jump_Å": 1.55, "neighbours_left_behind": 3, "other_atoms_that_moved_over_1_Å": [], "band": [[0.0, 0.0], [0.2, 0.03], [0.5, 0.06], [0.7, 0.08], [0.9, 0.08], [1.1, 0.06], [1.3, 0.06], [1.6, 0.05]], "moved_with_spin": false, "rise_in_the_cell's_pressure_from_start_to_top_GPa": 0.41, "estimated_change_at_a_relaxed_volume_eV": {"barrier": -0.01}}, "notes_on_the_results": {"doubts": ["The end lies under 0.05 eV below the top, on the band or in the single points, so the guest may fall straight back."]}}, {"hop": 3, "cell": 2, "between_sites_of": "Ti", "no_binding": "Beside the vacancy the guest led to an arrangement that is lower for the host's own atom too, and that gain would count as binding.", "barrier_eV": {"r²SCAN": 0.26, "PBEsol": 0.35, "RPBE": 0.19}, "end_over_start_eV": {"r²SCAN": 0.06, "PBEsol": 0.1, "RPBE": 0.01}, "substitution_energy_eV": {"r²SCAN": 1.46, "PBEsol": 1.82, "RPBE": 1.28}, "barrier_of_the_host's_own_atom_eV": {"r²SCAN": 2.2, "PBEsol": 2.25, "RPBE": 1.92}, "vacancy's_formation_energy_with_no_guest_eV": {"r²SCAN": 2.98, "PBEsol": 3.53, "RPBE": 2.64}, "log10_of_the_hop's_rate_per_s": {"100 °C": {"r²SCAN": 9.4, "PBEsol": 8.2, "RPBE": 10.3, "spread": 2.1}, "400 °C": {"r²SCAN": 11.2, "PBEsol": 10.5, "RPBE": 11.7, "spread": 1.2}}, "in_r²SCAN": {"with_no_vacancy": {"distance_from_the_site_Å": 0.2, "neighbours": {"N": {"count": 5, "shortest_Å": 1.98, "mean_Å": 2.15}, "Ti": {"count": 9, "shortest_Å": 2.6, "mean_Å": 3.07}}, "charge_e": 0.88, "volume_Å³": 3.0, "moment_μB": 0.0}, "at_the_start": {"neighbours": {"N": {"count": 5, "shortest_Å": 2.02, "mean_Å": 2.18}, "Ti": {"count": 6, "shortest_Å": 2.83, "mean_Å": 3.08}}, "charge_e": 0.89, "volume_Å³": 3.1, "moment_μB": 0.0, "cell's_moment_μB": 0.6}, "at_the_top": {"neighbours": {"N": {"count": 3, "shortest_Å": 1.87, "mean_Å": 1.9}, "Ti": {"count": 6, "shortest_Å": 2.66, "mean_Å": 3.0}}, "charge_e": 0.88, "volume_Å³": 3.1, "moment_μB": 0.0, "cell's_moment_μB": 0.5, "atoms_near": "N -0.04 1.78 0.58; N -1.53 -0.74 -0.86; N 1.14 -1.51 -0.31; Ti -0.61 -2.44 -0.86; Ti -1.85 2.05 1.02; Ti 1.23 1.84 2.05; N -0.80 -2.19 1.94; Ti 2.84 -1.00 0.34; N 0.70 0.12 2.96; N -2.42 0.39 1.81; Ti -3.12 -0.26 -0.12; Ti 0.81 3.03 -0.64; N 2.15 1.82 -1.65; N -0.05 0.81 -3.27; N 0.00 -2.00 -2.85; Ti 1.18 -3.13 1.07; Ti -2.04 -0.73 -2.78; N 3.07 0.77 1.67; Ti 1.95 -2.20 -2.06"}, "moving_most_across_the_top": "the guest", "at_the_end": {"neighbours": {"N": {"count": 5, "shortest_Å": 2.05, "mean_Å": 2.16}, "Ti": {"count": 9, "shortest_Å": 2.72, "mean_Å": 3.02}}, "charge_e": 0.89, "volume_Å³": 2.9, "moment_μB": 0.0, "cell's_moment_μB": 0.5}, "jump_Å": 2.06, "neighbours_left_behind": 6, "other_atoms_that_moved_over_1_Å": [], "band": [[0.0, 0.0], [0.1, 0.03], [0.4, 0.11], [0.8, 0.24], [1.1, 0.29], [1.4, 0.25], [1.8, 0.14], [2.1, 0.1]], "moved_with_spin": false, "rise_in_the_cell's_pressure_from_start_to_top_GPa": 0.7, "estimated_change_at_a_relaxed_volume_eV": {"barrier": -0.01}}}, {"hop": 4, "cell": 2, "between_sites_of": "Ti", "barrier_eV": {"r²SCAN": 0.13, "PBEsol": 0.13, "RPBE": 0.11}, "end_over_start_eV": {"r²SCAN": 0.07, "PBEsol": 0.06, "RPBE": 0.06}, "substitution_energy_eV": {"r²SCAN": 1.1, "PBEsol": 1.33, "RPBE": 0.95}, "binding_to_the_vacancy_eV": {"r²SCAN": -0.12, "PBEsol": -0.19, "RPBE": -0.12}, "activation_over_the_host's_own_atom_eV": {"r²SCAN": -0.91, "PBEsol": -0.88, "RPBE": -0.82}, "barrier_of_the_host's_own_atom_eV": {"r²SCAN": 1.16, "PBEsol": 1.21, "RPBE": 1.05}, "vacancy's_formation_energy_with_no_guest_eV": {"r²SCAN": 2.35, "PBEsol": 2.69, "RPBE": 1.91}, "log10_of_the_hop's_rate_per_s": {"100 °C": {"r²SCAN": 11.2, "PBEsol": 11.1, "RPBE": 11.4, "spread": 0.3}, "400 °C": {"r²SCAN": 12.2, "PBEsol": 12.1, "RPBE": 12.3, "spread": 0.2}}, "host_settled_by_eV": {"r²SCAN": 0.24}, "in_r²SCAN": {"with_no_vacancy": {"distance_from_the_site_Å": 0.1, "neighbours": {"N": {"count": 4, "shortest_Å": 2.02, "mean_Å": 2.11}, "Ti": {"count": 7, "shortest_Å": 2.7, "mean_Å": 2.95}}, "charge_e": 0.88, "volume_Å³": 3.2, "moment_μB": 0.0}, "at_the_start": {"neighbours": {"N": {"count": 3, "shortest_Å": 1.91, "mean_Å": 1.94}, "Ti": {"count": 8, "shortest_Å": 2.72, "mean_Å": 3.06}}, "charge_e": 0.87, "volume_Å³": 3.1, "moment_μB": 0.0, "cell's_moment_μB": 1.0, "atoms_near": "N -0.68 1.76 0.32; N -0.55 -1.27 -1.36; N 1.83 0.15 -0.67; N -0.48 -0.45 2.41; Ti 1.41 -1.40 -1.86; Ti -1.04 1.35 2.16; Ti 0.88 2.80 0.65; Ti -2.71 -1.41 -0.73; Ti 3.04 0.46 0.81; Ti -0.79 -2.29 2.11; Ti 1.86 1.41 -2.22; Ti -0.53 -3.11 -0.73; N 2.48 -0.06 2.55; N -2.05 -2.87 0.48"}, "at_the_top": {"neighbours": {"N": {"count": 3, "shortest_Å": 1.84, "mean_Å": 1.92}, "Ti": {"count": 6, "shortest_Å": 2.68, "mean_Å": 2.98}}, "charge_e": 0.87, "volume_Å³": 3.0, "moment_μB": 0.0, "cell's_moment_μB": 0.9, "atoms_near": "N -0.45 1.36 1.17; N -0.31 -1.74 -0.55; N 2.03 -0.24 0.16; N 0.55 0.81 -2.43; Ti 1.67 -1.84 -1.00; Ti 2.15 0.99 -1.39; Ti 1.14 2.37 1.49; Ti -2.46 -1.86 0.10; N -2.13 -0.52 -2.18; Ti -0.22 2.57 -1.82; Ti -0.77 0.88 2.98; N 1.61 2.88 -0.55; Ti -0.95 -2.16 -2.41; Ti -1.68 2.82 0.80; N -0.25 -0.89 3.36; N -2.07 2.66 -1.12; Ti -0.28 -3.55 0.11"}, "moving_most_across_the_top": "the guest", "at_the_end": {"neighbours": {"N": {"count": 4, "shortest_Å": 1.94, "mean_Å": 2.11}, "Ti": {"count": 7, "shortest_Å": 2.78, "mean_Å": 2.99}}, "charge_e": 0.88, "volume_Å³": 3.1, "moment_μB": 0.0, "cell's_moment_μB": 1.0}, "jump_Å": 1.85, "neighbours_left_behind": 6, "other_atoms_that_moved_over_1_Å": [], "band": [[0.0, 0.0], [0.2, 0.02], [0.5, 0.07], [0.8, 0.1], [1.0, 0.11], [1.1, 0.1], [1.4, 0.09], [1.6, 0.08], [1.7, 0.05], [1.9, 0.04]], "moved_with_spin": false, "rise_in_the_cell's_pressure_from_start_to_top_GPa": 0.12, "estimated_change_at_a_relaxed_volume_eV": {"barrier": 0.0}}}], "run_times": ["r²SCAN relaxations and elastic bands in our DFT code, for a hop into a vacancy, 4 runs (119 atoms): 20 to 43 s each on one H200.", "searches for lower electronic states, and single points in r²SCAN, PBEsol and RPBE, in our DFT code, 6 runs (119 to 120 atoms): 33 to 145 s each on one H200.", "a search for paths on the learned potential PET-MAD-S 1.6, 4 runs (119 atoms): 422 to 592 s each on 4 vCPUs (AMD EPYC).", "r²SCAN relaxations and elastic bands in our DFT code, for a hop into a vacancy, 4 runs (119 atoms): 437 to 533 s each on 16 vCPUs (AMD EPYC, AMD EPYC 9755, Intel Xeon 6975P-C, Intel Xeon Platinum 8488C).", "searches for lower electronic states, and single points in r²SCAN, PBEsol and RPBE, in our DFT code, 3 runs (119 atoms): 98 to 148 s each on one H100.", "r²SCAN relaxations in our DFT code, of a guest on the host's site, 4 runs (120 atoms): 118 to 420 s each on 8 vCPUs (AMD EPYC, AMD EPYC 9755, Intel Xeon).", "searches for lower electronic states, and single points in r²SCAN, PBEsol and RPBE, in our DFT code, 6 runs (119 to 120 atoms): 1,097 to 4,825 s each on 16 vCPUs (AMD EPYC 9755, Intel Xeon, Intel Xeon 6975P-C).", "r²SCAN relaxation of an element's crystal in our DFT code, 2 runs (1 to 2 atoms): 8 to 12 s each on 8 vCPUs (AMD EPYC).", "PBEsol relaxation of an element's crystal in our DFT code, 2 runs (1 to 2 atoms): 7 to 8 s each on 8 vCPUs (AMD EPYC).", "RPBE relaxation of an element's crystal in our DFT code, 2 runs (1 to 2 atoms): 6 to 8 s each on 8 vCPUs (AMD EPYC)."]}